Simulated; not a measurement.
{"formula": "CsNdP4O12", "space_group": "P2_1", "property": "effective masses", "method": {"name": "r²SCAN without spin–orbit coupling or phonons, as the bare bands' conductivity masses, averaged over each edge's carriers at 300 K", "program": "Our DFT code and BoltzTraP2 26.3.1"}, "notes": ["A carrier's mass is the harmonic mean over directions.", "The distance to the next band is the least at one k-point, among the states within 0.1 eV of the edge.", "Real 4f levels, which are left out, can lie within the gap, and then take the place of a band edge.", "Values are capped at 50 mₑ. A heavier mass is only rough, and the interpolation's noise can make it far too light.", "Coordinates of k are in the reciprocal axes of the conventional cell.", "The remaining notes are on the crystal's structure and ground state.", "A real form can lie above another if it is made at high pressure or temperature. DFT can also misrank two forms, as r²SCAN puts rutile above anatase, and hcp Co above bcc.", "Nd is calculated as trivalent, with its 4f electrons held in the core, so their moment and levels are left out. Its PAW file is pslibrary's, regenerated with an added f projector that was set by agreement with VASP.", "The gap in r²SCAN is usually too narrow, but the 4f levels that are left out, above all Pr's and Tb's, can really lie inside a wide gap, and make the real one narrower still."], "caution": "Some of these results are doubtful; see the notes after them.", "structure": {"cell": {"a": 7.165, "b": 9.234, "c": 8.832, "beta": 99.6}, "sites": [["Cs", "2a", 0.1704, 0.0002, 0.1759], ["Nd", "2a", 0.2989, 0.1646, 0.6973], ["P", "2a", 0.1453, 0.5369, 0.5427], ["P", "2a", 0.1927, 0.5919, 0.2267], ["P", "2a", 0.4164, 0.3915, 0.0699], ["P", "2a", 0.4405, 0.773, 0.6256], ["O", "2a", 0.0091, 0.1369, 0.8164], ["O", "2a", 0.0405, 0.1116, 0.4918], ["O", "2a", 0.1579, 0.4004, 0.632], ["O", "2a", 0.225, 0.4653, 0.1099], ["O", "2a", 0.2247, 0.5054, 0.3867], ["O", "2a", 0.2919, 0.6467, 0.6386], ["O", "2a", 0.3455, 0.702, 0.2335], ["O", "2a", 0.3466, 0.9157, 0.5937], ["O", "2a", 0.36, 0.3194, 0.9204], ["O", "2a", 0.4244, 0.9972, 0.9087], ["O", "2a", 0.4216, 0.2198, 0.4696], ["O", "2a", 0.4532, 0.2671, 0.198]], "relaxed_in": "r²SCAN", "starting_structure": "a calculated one from the Materials Project"}, "values": {"electron_mass_mₑ": 0.57, "electron_masses_by_direction_mₑ": {"at 12° from [101]": 0.56, "along [10−1]": 0.58, "along b": 0.58}, "electron_density_of_states_mass_mₑ": 0.56, "effective_density_of_conduction_states_at_300_K_per_cm3": 1.1e+19, "conduction_bottom_at": "Γ", "distance_to_the_next_conduction_band_eV": 0.65, "hole_mass_mₑ": 19, "hole_masses_by_direction_mₑ": {"along b": 9.0, "at 3° from a": 22, "at 3° from the normal to the ab plane": "over 50"}, "hole_density_of_states_mass_mₑ": 22, "effective_density_of_valence_states_at_300_K_per_cm3": 2.6e+21, "valence_top_at": "zone-boundary point k = (0.5, 0, 0)", "distance_to_the_next_valence_band_eV": 0.0}, "ground_state": {"method": "r²SCAN", "program": "our DFT code", "energy_above_hull_meV_per_atom": 7, "magnetic_order_without_4f_moments": "none"}, "notes_on_the_results": {"notes": ["Holes, whose edge lies at the zone-boundary point k = (0.5, 0, 0): 9.03 mₑ along b, 21.6 at 3° from a and 220 at 3° from the normal to the ab plane, with a harmonic mean of 18.6. Their density-of-states mass, with all bands and valleys, is 21.9 mₑ. At the edge's own wavevector, the next band lies 0.01 eV lower. Among the states within 0.1 eV of the edge, that vertical distance falls to zero.", "The remaining notes are on the crystal's structure and ground state.", "The crystal lies 7 meV per atom above another structure of this formula, a measured one (COD 1541197) in space group P2_1/c."], "on_the_method": {"known_error": "We have no test on bands as narrow as its holes', whose masses depend strongly on the functional, and whose real carriers often hop as small polarons."}}, "run_times": {"this_property": ["Our DFT code, r²SCAN single point with band energies, 5 runs (36 atoms, 20 k-points): from 25 s (bands at 32 k-points) to 3.2 min (bands at 320 k-points) on 16 vCPUs (AMD EPYC), summing to 8.6 min.", "Our DFT code, r²SCAN single point with band energies (36 atoms, 20 k-points, bands at 1 k-point): 30 s on 4 vCPUs (AMD EPYC).", "BoltzTraP2, band interpolation and Boltzmann transport (36 atoms, 7 bands, 476 irreducible k-points): 4 s on 4 vCPUs (Intel Xeon).", "Together these used 2.3 vCPU-hours."]}}